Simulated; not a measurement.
{"material": "A free film of non-polar orthorhombic (Pbcn) HfO2 with (100) faces, 6 layers of cations thick, at +3% biaxial strain, bare", "series": ["A free film of non-polar orthorhombic (Pbcn) HfO2 with (100) faces, 6 layers of cations thick, bare. What changes is the strain.", "A free film of HfO2 with faces that come from the fluorite cube's {100}, 6 layers of cations thick, at +3% biaxial strain, bare. What changes is the phase and its face.", "A free film of a compound in the phase non-polar orthorhombic (Pbcn) with (100) faces, 6 layers of cations thick, at +3% biaxial strain, bare. What changes is the compound."], "method": "Plane-wave PAW DFT in VASP 6.6.1, with static nuclei and a 600 eV cutoff, on a neutral periodic film of Hf12O24 with 14 Å of vacuum and a dipole correction. It was cut from the crystal's r²SCAN+rVV10 structure (indexed on a cell of 4.899, 5.708 and 5.204 Å at 90.0°, 90.0° and 90.0°), with a face of 5.361 × 5.879 Å at 90.0°. Energies are on a 2×2 k-mesh that is shifted off Γ. Levels are on a 2×2 one with Γ, which can miss a band's edge, and so are HSE06's energies, as differences from r²SCAN+rVV10's. One-shot HSE06 is HSE06's energy and levels on r²SCAN+rVV10's orbitals, without self-consistency. There is no vibrational energy, substrate or electrode. The learned potential PET-MAD, with an electrostatic term of ours, relaxed 193 arrangements of a face on 1 cut between the layers of cations, with the inside held, and then 10 whole films. It also relaxed 25 starts made from the forms that like films take at another thickness or strain, in a smaller cell or in a like compound. With steps from PET-MAD, r²SCAN+rVV10 relaxed 2 structures, and this is the lowest that keeps the phase. The others ended -0.78 eV from it. No larger cell was searched, and no other phase unless this film or a like one fell into it. Every atom was free, with no symmetry. The other functionals' values are single points on that structure and on its crystal's. By our own marks, a film keeps its phase if at most a twentieth of its middle layers' bonds break, as few are new, and as vectors they lie within 0.35 Å of the crystal's on average. A bond that moves by over 1.2 Å counts as broken.", "known_errors": ["r²SCAN+rVV10's bare surface energies, as means over Wulff shapes, against 17 measured on oxides, nearly all by calorimetry on powders: 28% off on average (our mark is 25%), and 7 are too large in size; the changes between them are 79% off (mark 50%), and 37 of 49 go the right way. This missed our marks. The measurements disagree too: monoclinic ZrO2 has 3.45 J/m² by its heat of solution (Radha et al., 2009), and 1.93 by that of adsorbing water (Drazin and Castro, 2015).", "r²SCAN+rVV10's shifts of the outer atoms, against 18 from diffraction on TiO2, Al2O3, MgO and ZnO: 64% off on average (our mark is 40%), and 12 are too large in size; 16 of 18 have the right sign. This missed our marks.", "The crystals' ionisation energies in HSE06, one-shot or self-consistent, against 9 from photoemission on oxides and GaN: 7% off on average (our mark is 10%), and 3 are too large in size; the changes between them are 71% off (mark 50%), and 24 of 27 go the right way. This missed our marks.", "A search with twice the effort, from another seed, found a lower form, by over 0.02 J/m², in 0 of 40 bare films that keep their phase. The largest gain was 0.00 J/m², or 0% of their mean surface energy.", "The records give the forms so found, but a film with no such start may have missed as much.", "In PBEsol, Quantum ESPRESSO's energies for each area differ from VASP's by 1.1% on average, in 82 of our bare films.", "On average over the 348 of our bare HfO2 films that had both, one-shot HSE06 differs from self-consistent HSE06 by 0.3% in the energy for each area, +0.05 eV (+0.6%) in the ionisation energy and +0.13 eV (+2.5%) in the gap.", "Another code, our DFT code, with its own PAW files, puts the polar, antipolar and tetragonal crystals' r²SCAN+rVV10 energies over the monoclinic's within 2.1 meV per cation of VASP's, and within 3.5%."], "doubts": ["Some of these results are doubtful; see the notes after them."], "thickness_at_the_crystal's_density_nm": 1.42, "r²SCAN+rVV10_phase": "Of the 36 bonds that its middle has as cut, it has broken 0, and it has made 0 new. As vectors they lie 0.03 Å from the crystal's. The coordination there is 5.9. So it keeps its phase. It is only metastable, as another film that was found lies 0.78 eV a cell (65 meV per cation) lower in r²SCAN+rVV10, at the same lattice. Of the 36 bonds that that one's middle has as cut, it has broken 24, and it has made 9 new. As vectors they lie 1.66 Å from the crystal's. The coordination there is 5.9. So it has left its phase, as it was cut. Of the compound's crystals that we calculated, each turned and strained to fit, the nearest to its middle is monoclinic (P2₁/c), with the atoms a root-mean-square 0.99 Å off, and the next is antipolar orthorhombic (Pbca), at 1.03 Å. That is no close fit.", "energies": {"about": "The film's energy over that of its crystal under the same strain, for the area of its two faces, so it's their mean.", "surface_energy_J_per_m2": {"r²SCAN+rVV10": 2.052, "r²SCAN": 1.826, "PBEsol": 1.652, "LDA": 1.828, "one-shot HSE06": 1.658, "HSE06": 1.651, "spread_as_percent_of_the_main_value": 20}, "the_compound's_usual_phase": "monoclinic (P2₁/c)", "the_film's_energy_over_that_phase's_crystal_meV_per_cation": {"r²SCAN+rVV10": 830.7, "r²SCAN": 721.2, "PBEsol": 710.2, "LDA": 841.9, "one-shot HSE06": 642.5, "HSE06": 640.4}, "its_own_crystal's_part_of_that_meV_per_cation": {"r²SCAN+rVV10": 158.1, "r²SCAN": 122.5, "PBEsol": 168.7, "LDA": 242.5, "one-shot HSE06": 99.0, "HSE06": 99.2}}, "r²SCAN+rVV10_stress": {"about": "The film's stress beyond its crystal's, as the mean of its two faces. It's positive where a face would shrink, and x is along the cell's first axis.", "surface_stress_N_per_m": {"xx": -4.61, "yy": -1.83, "xy": 0.0}, "the_crystal's_own_GPa": {"xx": 6.61, "yy": 4.85, "xy": 0.0}}, "levels_eV": {"the_top's_vacuum_over_the_bottom's": {"r²SCAN+rVV10": 0.0, "r²SCAN": 0.0, "PBEsol": 0.0, "LDA": 0.0, "HSE06": 0.0}, "about_the_edges": "Against the vacuum beside each face. The film's own edges are its last filled and first empty levels, wherever in the film they lie. The crystal's edges are those of the bulk, placed by the mean potential at the middle layers' cations, so they leave out surface states and confinement.", "the_film's_own_edges": {"r²SCAN+rVV10": {"top": {"ionisation_energy": 7.86, "electron_affinity": 3.11}, "bottom": {"ionisation_energy": 7.86, "electron_affinity": 3.11}, "gap": 4.75}, "one-shot HSE06": {"top": {"ionisation_energy": 8.62, "electron_affinity": 2.69}, "bottom": {"ionisation_energy": 8.62, "electron_affinity": 2.69}, "gap": 5.93}, "HSE06": {"top": {"ionisation_energy": 8.62, "electron_affinity": 2.76}, "bottom": {"ionisation_energy": 8.62, "electron_affinity": 2.76}, "gap": 5.86}}, "the_crystal's_edges": {"r²SCAN+rVV10": {"top": {"ionisation_energy": 8.09, "electron_affinity": 3.16}, "bottom": {"ionisation_energy": 8.09, "electron_affinity": 3.16}, "gap": 4.92}, "one-shot HSE06": {"top": {"ionisation_energy": 8.83, "electron_affinity": 2.7}, "bottom": {"ionisation_energy": 8.83, "electron_affinity": 2.7}, "gap": 6.13}, "HSE06": {"top": {"ionisation_energy": 8.83, "electron_affinity": 2.82}, "bottom": {"ionisation_energy": 8.83, "electron_affinity": 2.82}, "gap": 6.01}}}, "r²SCAN+rVV10_structure": {"about": "Coordinations are Hoppe's effective ones, with their weighted bond lengths. An anion's charge is Bader's, with its hydrogens'. A face's anions are those down to 1.2 Å under its outer layer of cations.", "space_group_within_0.05_A": "Pca2_1", "its_cut_leaves_two_like_faces": true, "the_crystal": {"coordination": 5.9, "bond_A": 2.093, "bader_charge_e": 2.67, "anions": ["8 O on 3 cations at 2.10 Å, -1.33 e"]}, "layers_of_cations_from_the_top": {"coordination": [4.5, 6.0, 5.9, 5.9, 6.0, 4.5], "bond_A": [2.008, 2.089, 2.092, 2.092, 2.089, 2.008], "bader_charge_e": [2.54, 2.66, 2.67, 2.67, 2.66, 2.54]}, "spacings_between_them_A": [2.348, 2.358, 2.358, 2.358, 2.348], "their_changes_from_the_crystal's_percent": [-0.6, -0.2, -0.2, -0.2, -0.6], "each_face's_anions_and_any_foreign_ones_inside": {"top": ["2 O on 2 cations at 1.95 Å, -1.21 e", "2 O on 3 cations at 2.08 Å, -1.30 e"], "bottom": ["2 O on 2 cations at 1.95 Å, -1.21 e", "2 O on 3 cations at 2.08 Å, -1.30 e"]}, "cell_A": [[5.361, 0.0, 0.0], [0.0, 5.879, 0.0], [0.0, 0.0, 27.9]], "fractional_positions": {"O": "0.5765 0.4113 0.7496; 0.0765 0.5812 0.7496; 0.9261 0.3784 0.6706; 0.4261 0.6136 0.6706; 0.4232 0.1046 0.6671; 0.9232 0.8875 0.6671; 0.5795 0.8819 0.5883; 0.0795 0.1102 0.5883; 0.0798 0.6120 0.5806; 0.5798 0.3801 0.5806; 0.4180 0.6101 0.5039; 0.9181 0.3819 0.5039; 0.9181 0.8819 0.4961; 0.4180 0.1101 0.4961; 0.5798 0.8800 0.4194; 0.0797 0.1119 0.4194; 0.0795 0.6101 0.4117; 0.5795 0.3818 0.4117; 0.4232 0.6045 0.3329; 0.9231 0.3874 0.3329; 0.4261 0.1135 0.3294; 0.9261 0.8783 0.3294; 0.0765 0.0809 0.2504; 0.5765 0.9110 0.2504", "Hf": "0.2834 0.3696 0.7109; 0.7834 0.6226 0.7109; 0.7453 0.1525 0.6268; 0.2453 0.8397 0.6268; 0.7494 0.6585 0.5423; 0.2494 0.3336 0.5422; 0.7494 0.1585 0.4577; 0.2494 0.8335 0.4577; 0.7453 0.6524 0.3732; 0.2453 0.3396 0.3732; 0.7834 0.1224 0.2891; 0.2834 0.8695 0.2891"}}, "notes_on_the_results": {"doubts": ["Any faces with which it leaves its phase are passed over, so its faces needn't be those that it has at other thicknesses.", "No barrier towards the lower film was calculated, so this one may only rest on a shoulder on the way there."]}, "run_times": ["a crystal's r²SCAN+rVV10 relaxation in VASP, with steps from PET-MAD, 4 runs (12 to 24 atoms): 415 to 490 s each on 16 vCPUs (AMD EPYC).", "a search of the faces with the learned potential PET-MAD, 2 runs (36 atoms): 78 to 152 s each on 16 vCPUs (AMD EPYC, Intel Xeon).", "a film's r²SCAN+rVV10 relaxation in VASP, with steps from PET-MAD, 2 runs (36 atoms): 575 to 1,382 s each on 16 vCPUs (AMD EPYC, Intel Xeon).", "relaxations with the learned potential PET-MAD, 4 runs (36 atoms): 44 to 92 s each on 8 vCPUs (AMD EPYC, Intel Xeon).", "a film's single points in VASP, in r²SCAN+rVV10, r²SCAN, PBEsol and the LDA, with Bader's charges by critic2 (36 atoms): 567 s on 16 vCPUs (Intel Xeon).", "a film's one-shot HSE06 single point in VASP, after one in r²SCAN+rVV10 (36 atoms): 325 s on 16 vCPUs (AMD EPYC).", "a film's HSE06 single point in VASP, after one in r²SCAN+rVV10 (36 atoms): 1,433 s on 32 vCPUs (AMD EPYC).", "a crystal's single points in VASP, in r²SCAN+rVV10, r²SCAN, PBEsol and the LDA, with Bader's charges by critic2, 2 runs (12 atoms): 166 to 201 s each on 8 vCPUs (AMD EPYC).", "a crystal's one-shot HSE06 single point in VASP, after one in r²SCAN+rVV10, 4 runs (12 atoms): 94 to 192 s each on 8 vCPUs (AMD EPYC).", "a crystal's HSE06 single point in VASP, after one in r²SCAN+rVV10, 2 runs (12 atoms): 637 to 692 s each on 16 vCPUs (AMD EPYC).", "a crystal's single points in VASP, in r²SCAN+rVV10, r²SCAN, PBEsol and the LDA, with Bader's charges by critic2, 2 runs (12 atoms): 176 to 228 s each on 16 vCPUs (AMD EPYC).", "a crystal's HSE06 single point in VASP, after one in r²SCAN+rVV10, 2 runs (12 atoms): 583 to 905 s each on 32 vCPUs (AMD EPYC).", "a crystal's r²SCAN+rVV10 relaxation in VASP, with steps from PET-MAD, 6 runs (12 atoms): 264 to 519 s each on 8 vCPUs (AMD EPYC)."]}